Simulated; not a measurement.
{"series": "Cd in place of B at the dislocations of BAs", "what_changes": "the dislocation", "about": "These values are gathered from the members' own records, and the series may have further members that aren't given here. A pair of members is compared in the methods that have both. The methods disagree on it if two put it in opposite orders, each by more than any stated margin, and it's otherwise too close to tell if one is within that margin. Signs are counted likewise. A percentage is null where the mean size is within the margin. Agreement between methods doesn't show that they're right.", "quantities": [{"quantity": "the binding energy at the best place found, with the Fermi level at mid-gap unless a note says otherwise, in eV (positive for attraction)", "methods_and_checks": ["Plane-wave PAW DFT, on periodic arrays of dislocations 1 to 4 nm apart. r²SCAN relaxed the structures, and the other methods are single points. This kind of calculation missed its small check against measurements. In Si, r²SCAN binds neutral O 44% and neutral B 90% more strongly than measured, and neutral Au 53% more weakly, though measurements average over sites. A weaker check of sites, mostly against images of nitride alloys, passed with 9 of 10: in eight cases in GaN, AlN and diamond (four from one experiment) r²SCAN puts the solute on the observed side of the core, as its size alone would, and in GaN it picks the dislocation that gathers more Al, but not the one that gathers more Mg. Binding energies in other hosts, and the charge levels, are unchecked."], "members": [{"member": "90° Shockley partial (As core; double period)", "note": "Its charge is −1 at the core and −1 in the perfect crystal. Its Fermi level is 15% of the way up the gap. Its record lists doubts.", "r²SCAN": 2.44, "HSE06": 2.49, "dielectric-dependent r²SCAN hybrid": 2.51}, {"member": "90° Shockley partial (B core; double period)", "note": "Its charge is 0 at the core and −1 in the perfect crystal. In r²SCAN the clean cell would itself take up charge at that Fermi level, so the neutral line isn't the true reference there.", "r²SCAN": 1.24, "HSE06": 1.24, "dielectric-dependent r²SCAN hybrid": 1.23}, {"member": "30° Shockley partial (As core)", "note": "Its charge is −1 at the core and −1 in the perfect crystal. In r²SCAN the clean cell would itself take up charge at that Fermi level, so the neutral line isn't the true reference there. Its record lists other doubts.", "r²SCAN": 1.62, "HSE06": 1.64, "dielectric-dependent r²SCAN hybrid": 1.65}, {"member": "30° Shockley partial (B core)", "note": "Its charge is −1 at the core and −1 in the perfect crystal. In r²SCAN the clean cell would itself take up charge at that Fermi level, so the neutral line isn't the true reference there. Its record lists other doubts.", "r²SCAN": 1.03, "HSE06": 1.03, "dielectric-dependent r²SCAN hybrid": 1.04}], "agreement": {"margin": 0.03, "all methods": {"on_each_member's_sign": {"agree": 4, "disagree": 0}, "on_each_pair's_order": {"agree": 6, "disagree": 0}}, "HSE06 against r²SCAN": {"on_each_member's_sign": {"agree": 4, "disagree": 0}, "on_each_pair's_order": {"agree": 6, "disagree": 0}, "mean_difference": 0.0175, "mean_absolute_difference_as_percent_of_the_mean_size": 1.1, "mean_absolute_difference_in_changes_between_members_as_percent_of_their_mean_size": 3.7}, "dielectric-dependent r²SCAN hybrid against r²SCAN": {"on_each_member's_sign": {"agree": 4, "disagree": 0}, "on_each_pair's_order": {"agree": 6, "disagree": 0}, "mean_difference": 0.025, "mean_absolute_difference_as_percent_of_the_mean_size": 1.9, "mean_absolute_difference_in_changes_between_members_as_percent_of_their_mean_size": 5.6}}}]}